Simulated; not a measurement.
{"formula": "KAuC2", "space_group": "P4/mmm", "property": "electric field gradients and quadrupole couplings", "method": {"name": "r²SCAN", "program": "dft", "known_error": "These runs use's own PAW data, which differ from the ground state's."}, "notes": ["The gradients are for atoms at rest. Vzz is the tensor's principal value of largest size. A coupling is the size of eQVzz/h, for the isotope's tabulated quadrupole moment Q (Stone, IAEA, INDC(NDS)-0833, 2021).", "Spin–orbit coupling is left out, which can move the gradients at and beside Au. In our tests it moved some heavy elements' by next to nothing, and Bi's in Bi₂Se₃ by over half.", "The remaining notes are on the crystal's structure and ground state.", "In an intermetallic compound, boride, carbide or silicide of a transition metal, the gap in r²SCAN can be too wide as well as too narrow.", "With spin–orbit coupling a gap in r²SCAN is usually too narrow, so it needn't be nearer the real one than the gap without."], "values": {"sites": {"K": {"Vzz_1e21_V_per_m2": 3.54, "asymmetry": 0.0, "isotope": "39K", "quadrupole_coupling_size_MHz": 5.17, "highest_NQR_line_MHz": 2.58}, "Au": {"Vzz_1e21_V_per_m2": -99.9, "asymmetry": 0.0, "Vzz_axis": "along c (towards a neighbouring C)", "isotope": "197Au", "quadrupole_coupling_size_MHz": 1322, "highest_NQR_line_MHz": 661}, "C": {"Vzz_1e21_V_per_m2": -4.44, "asymmetry": 0.0}}}, "structure": {"cell": {"a": 4.251, "c": 5.193}, "sites": [["K", "1a", 0, 0, 0], ["Au", "1d", 0.5, 0.5, 0.5], ["C", "2h", 0.5, 0.5, 0.1193]], "relaxed_in": "r²SCAN", "starting_structure": "a calculated one from the Materials Project"}, "ground_state": {"method": "r²SCAN", "program": "dft", "energy_above_hull_meV_per_atom": 310, "magnetic_order": "none"}, "notes_on_the_results": {"notes": ["By Löwdin's projections in the DFT code, Au's d orbitals hold 9.51 electrons, and dxy + dx²−y² − (dxz + dyz)/2 − dz² is +0.39, with z along the axis of Vzz. These counts move charge from anions to cations, so they compare only between sites with like neighbours, and to about 0.03 electron. A positive imbalance makes Vzz more positive, but uneven p orbitals, which aren't counted, often outweigh it.", "The gradient at Au is less sure than the known error says. Those of linear gold(I) were 11 to 38% too small, and those of square-planar gold(III) up to 1.9 mm/s off, most of all where the measured one is near zero."]}, "run_times": {"this_property": ["r²SCAN single point with electric field gradients (4 atoms, 360 k-points): 9 s on 4 vCPUs (Intel Xeon).", "r²SCAN single point (4 atoms, 360 k-points): 5 s on 4 vCPUs (AMD EPYC).", "Together these used 56 vCPU-seconds."]}}